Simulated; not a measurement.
{"formula": "Sr2SnSe3", "space_group": "Immm", "property": "large polarons", "method": {"name": "r²SCAN+rVV10, by Fröhlich's model and Feynman's solution of it, from the band masses, the Born charges and the vibrations at Γ, with the response to a field in r²SCAN", "program": "dft", "known_error": "In our tests on six simple semiconductors and halides, the electrons' coupling lay within 20% of the value that follows from measurements in five (listed by Devreese, arXiv:cond-mat/0004497) and was half of it in CuCl (whose measured phonon we took from memory), and holes, edges of d or f bands and compounds of Pb, Bi or Po weren't tested."}, "notes": ["The values leave out spin–orbit coupling.", "The remaining notes are on the crystal's structure and ground state.", "The gap in r²SCAN+rVV10 is typically 20 to 30% too narrow, by our tests."], "caution": "Some of these results are doubtful; see the notes after them.", "values": {"electron_frohlich_coupling": null, "electron_polaron_binding_meV": null, "electron_polaron_mass_m_e": null, "hole_frohlich_coupling": null, "hole_polaron_binding_meV": null, "hole_polaron_mass_m_e": null, "mean_longitudinal_polar_phonon_meV": null}, "structure": {"cell": {"a": 4.367, "b": 6.161, "c": 13.13}, "sites": [["Sr", "4i", 0, 0, 0.3341], ["Sn", "2a", 0, 0, 0], ["Se", "2d", 0.5, 0, 0.5], ["Se", "4j", 0.5, 0, 0.1638]], "relaxed_in": "r²SCAN+rVV10", "starting_structure": "a calculated one from the Alexandria database"}, "ground_state": {"method": "r²SCAN+rVV10", "program": "dft", "energy_above_hull_meV_per_atom": 38, "magnetic_order": "none"}, "notes_on_the_results": {"notes": ["A vibration at Γ is imaginary, at 80i cm⁻¹, so the crystal would distort. That vibration's kinetic energy is 65% Se and 35% Sn. The model can't be solved with that vibration. ε∞, which doesn't depend on the vibrations, is 8.28."]}, "run_times": {"this_property": ["r²SCAN+rVV10 finite-difference Γ-point phonons with their ground state (6 atoms, 72 k-points): 17 s on 16 vCPUs (AMD EPYC).", "r²SCAN DFPT permittivity and Born charges with their ground state (6 atoms, 72 k-points, 243-point k-mesh for the density and further k-points of its own for the field's response): 3.2 min on 4 vCPUs (AMD EPYC).", "r²SCAN+rVV10 single point with band energies, 3 runs (6 atoms, 48 k-points): from 9 s (bands at 11 k-points) to 32 s (bands at 105 k-points) on 4 vCPUs (Intel Xeon), summing to 70 s.", "Together these used 22 vCPU-minutes."]}}